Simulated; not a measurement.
{"title": "Selective deposition: H₂ [hydrogen] on what Ru(chd)(CO)₃ [tricarbonyl(1,3-cyclohexadiene)ruthenium] leaves on methylated amorphous SiO₂ (a model of SiOCH), with 2.8 Si–CH₃ and 1.4 OH per nm²", "notation": "A star marks what is bound to the surface. ·H marks a molecule or ligand that has taken up a hydrogen. chd is 1,3-cyclohexadiene and CO is carbonyl. Where an atom is called the face's, it may be the fragment's.", "series": [{"series": "Selective deposition: H₂ [hydrogen] on what Ru(chd)(CO)₃ [tricarbonyl(1,3-cyclohexadiene)ruthenium] leaves on each surface", "what_changes": "the surface"}, {"series": "Selective deposition: H₂ [hydrogen] on what each precursor leaves on methylated amorphous SiO₂ (a model of SiOCH), with 2.8 Si–CH₃ and 1.4 OH per nm²", "what_changes": "the precursor"}, {"series": "Selective deposition: each co-reactant on what Ru(chd)(CO)₃ [tricarbonyl(1,3-cyclohexadiene)ruthenium] leaves on methylated amorphous SiO₂ (a model of SiOCH), with 2.8 Si–CH₃ and 1.4 OH per nm²", "what_changes": "the co-reactant"}], "method": {"slab": "The slab was cut from a glass that the learned potential PET-MAD-S 1.6 quenched from the melt, and that r²SCAN+rVV10 relaxed to zero stress. Its lower part is held, and the cut bonds there are capped with H or OH. That potential chose which silanols to condense, and CH₃ then took the place of four of the six OH that were left. One OH lies in the open, and the other is sheltered, on a Si that also bears a CH₃. r²SCAN+rVV10 relaxed that, and found none of a learned potential's annealed forms lower. It carries the product of the fastest first reaction that was found, Ru(chd)(CO)₃ → Ru(chd)(CO)₂* + CO. For this record DFT relaxed all but the 34 held atoms of the slab's 128 (RuSi₂₉C₁₂H₂₈O₅₈), in a periodic cell of 12.05 by 12.04 Å at 91° (1.45 nm²) that is 30 Å high.", "dft": "Plane-wave PAW DFT, with a cutoff of 540 eV (around which the plane waves fade out), the Γ point alone, Gaussian smearing of 0.01 eV and a dipole correction. Each gas is one molecule in a box, at the same cutoff. Structures were converged on r²SCAN+rVV10's own forces, to 0.03 eV/Å unless a doubt says otherwise, by our optimiser, in which a learned potential only chooses the next point. Each energy is then a single point with a search for lower electronic states, magnetic ones included. The values in HSE06-D3(BJ), optB88-vdW, rev-vdW-DF2 and ωB97M-V are such single points on r²SCAN+rVV10's structures, and not those methods' own minima or saddles.", "search_for_poses": "The bound state is the lowest unreacted one that the searches for reactions met, so only places near the reacting sites were tried.", "search_for_reactions": "The sorts of reaction were chosen by rule, from the molecule's groups and the face's sites. Each was searched with the potential PET-MAD (PET-MAD-S 1.6, learned from r²SCAN without spin), with D3(BJ) added, from many docked starts at a few sites of each kind, by climbing from half-made bonds and by driving them. A second search with a learned potential proposed further paths. DFT followed the likeliest paths of the likeliest sorts, going by their tops and by how firmly their products are held. A product is its own path's, and a lower one may lie at another site. A saddle has a negative curvature in DFT, and was followed down on both sides. No barrier was searched for between the gas, the bound state and a path's own start. A lower path, or another reaction altogether, may exist.", "warnings": "The optimiser's points go through the program's interface for dynamics, which can warn of a trajectory's energy whenever the search jumps to an unrelated structure. A real change of electronic state at a given structure shows against its single point, and is then listed as a doubt.", "states": "All of these are r²SCAN+rVV10's, unless a key names another method. An atom's number is its place in the cell, and a bonded neighbour is any atom within about 1.3 times the sum of the covalent radii, which at a saddle can be a mere contact. Energies count from the surface before the step, with any arriving gas far away. An imaginary wavenumber is from DFT's curvature along a direction that the optimiser's model gave, so its size is a lower limit. A slab's gap and edges are those of the whole thin slab at its k-points, surface states and underside included, so they aren't the material's own. Where a molecule has no bound empty level, its LUMO is a state of its box. The dipole is the whole cell's, and is positive where its positive end is on top. Lists of vibrations hold the other atoms still, and so can give a smaller imaginary one. Positions are those of the molecule and the atoms that hold it, with the vacuum along +z."}, "known_errors": ["This method's transition states missed our check against measurements: r²SCAN+rVV10 put 18 of 19, mostly of small molecules on silicon and metals, lower against the gas than experiments do, and was off by 0.38 eV on average (76% of their mean size, or 3.7 decades in a rate at 250 °C), and rev-vdW-DF2 by 0.30 eV (59%). A second check judged r²SCAN+rVV10's mean errors by pass marks that we fixed beforehand. Its measurements are mostly of small molecules, and its desorptions mostly of weakly bound ones, near 200 K. The 55 free-energy barriers to desorption from metals were 22% off, mostly too high, which passes, but is no better than guessing one value for all (rev-vdW-DF2 was 30% off, mostly too low, and misses). Without Au and Ag r²SCAN+rVV10's error is 32%, which would miss. The 31 on bare oxides and graphite were 18% off, which passes (rev-vdW-DF2 was 29% off, and misses). The 20 prefactors of desorption were 1.5 decades off, mostly too high, which only just passes, but is no better than guessing one value for all. The 16 free-energy barriers to a first reaction on metals were 26% off, mostly too low, which misses (rev-vdW-DF2 was 26% off, mostly too low, and misses). The 14 free-energy barriers to a layer's decomposition on metals were 51% off, mostly too high, which misses, and is no better than guessing one value for all (rev-vdW-DF2 was 50% off, and misses). The worst was four times too high, in a perfect layer that left its fragments no free site, and 3 more layers gave no value. The 10 chances that a precursor reacts at a collision were 4.2 decades off, too high in 8, which misses, and is no better than guessing one value for all (rev-vdW-DF2 was 4.0 decades off, too high in 8, and misses). About half of those references are our estimates from the dose that saturates a face, whereas the calculation is for its best site. The 12 chances that H₂ or CH₄ reacts at a collision with a metal were 1.6 decades off, too high in 12, which passes (rev-vdW-DF2 was 1.0 decades off, too high in 10, and passes). The 43 full layers' densities were 27% off, which misses. On metals the outcome was right for 42 of 43 molecules that react on heating, and 18 of 27 that leave whole, which misses. Another 5 of its slowest cases hadn't ended. No rate was checked for a precursor of Mo, Ru or Hf, on a native oxide, or for any precursor on a layer.", "In r²SCAN+rVV10, 39 bound states moved by 0.02 eV on average (1% of the binding), and by 0.2 eV at most. The tops of 34 fastest reactions moved by 0.11 eV (11% of the barrier): four were lower by 0.1 to 0.5 eV, and three were higher, the worst by 0.8 and 1.2 eV. Once a slower reaction's top fell by 0.5 eV, which made it the fastest. Both searches share their potentials and their rules for sites, so they can miss the same path.", "Outside the rates, energies are electronic ones, extrapolated to no smearing, with no zero-point, thermal or entropy terms and no spin–orbit coupling. They hold for this slab and coverage, and the slab's size wasn't varied for this case.", "The face is one ideal slab, without steps, defects or impurities other than any that its description names, and it carries one such molecule in each cell.", "These are calculated steps on ideal slabs, and no forecast of whether or where a film grows, even where the methods agree. A rule that we built on such steps called 22 of 50 published cases of selective deposition rightly (44%), where always saying “no selectivity” gets 25.", "The SiOCH slab may not be in its lowest form. "], "doubts": ["This is one patch of 1.5 nm² of one glass, whose sites differ from each other and from other patches'. It has strained small rings, and hollows about 5 Å deep. Its methyls are all on top, where a real low-k film also has them inside, and often pores."], "binding": {"value": {"quantity": "adsorption energy, which is negative where it binds. With its sign turned it's the barrier to desorption, if none lies in the way of adsorption", "eV": {"r²SCAN+rVV10": -0.08, "HSE06-D3(BJ)": -0.1, "optB88-vdW": -0.12, "rev-vdW-DF2": -0.09, "ωB97M-V": -0.1}, "agreement": "The slab's 5 methods with dispersion agree on the sign, and span 0.04 eV, about a value near zero."}, "held_by": "no bond or hydrogen bond, going by distances", "shortest_distances_Å": {"its H to the face's H": 2.54}, "states": {"the surface alone": {"bonded_neighbours_Å": {"Si67": "O76 1.60, O59 1.62, O73 1.63, O61 1.63", "H122": "C114 1.09"}, "bader_charges_e": {"Si67": 3.36, "H122": 0.04}, "gap_eV": {"r²SCAN+rVV10": 3.09, "HSE06-D3(BJ)": 3.91}, "band_edges_from_the_vacuum_eV": {"r²SCAN+rVV10": {"highest_filled": -5.36, "lowest_empty": -2.27}, "HSE06-D3(BJ)": {"highest_filled": -5.82, "lowest_empty": -1.91}}, "dipole_e_Å": -0.52}, "the free molecule": {"bonded_neighbours_Å": {"H129": "H130 0.74", "H130": "H129 0.74"}, "bader_charges_e": {"H129": 0.0, "H130": 0.0}, "homo_lumo_gap_eV": {"r²SCAN+rVV10": 10.91, "HSE06-D3(BJ)": 11.49}}, "the bound molecule": {"bonded_neighbours_Å": {"Si67": "O76 1.60, O59 1.62, O73 1.63, O61 1.63", "H122": "C114 1.09", "H129": "H130 0.74", "H130": "H129 0.74"}, "bader_charges_e": {"Si67": 3.36, "H122": 0.04, "H129": 0.01, "H130": -0.01, "sum over the atoms from the gas": 0.0}, "gap_eV": {"r²SCAN+rVV10": 3.1, "HSE06-D3(BJ)": 3.95}, "dipole_e_Å": -0.53}}, "vibrations": {"method": "r²SCAN+rVV10, harmonic, with imaginary wavenumbers written as negative", "moving_atoms": "H2", "zero_point_energy_less_the_reactants_eV": 0.04, "wavenumbers_per_cm": [4382, 250, 173, 123, 97, 66]}, "positions_Å": "O59 16.21 -2.79 12.87; O61 14.98 -0.43 13.26; Si67 15.59 -1.76 13.96; O73 14.50 -2.55 14.87; O76 16.76 -1.33 14.95; C114 12.08 -1.72 17.43; H122 12.86 -1.57 16.69; H129 14.75 0.72 16.15; H130 14.07 0.65 16.45"}, "reactions": [{"sort": "displacement of the whole fragment from the face", "equation": "Ru(chd)(CO)₂* + H₂ → Ru(chd)(CO)₂(H₂), which leaves the face", "reacting_bonds": {"where_the_path's_search_began": "at the grafted Ru", "bonds_to_form": ["Ru110–H130"], "bonds_to_break": ["Ru110–O106"], "pairs_that_the_search_drew_together": ["Ru110–H129"], "bonds_free_to_break_or_stay": ["H129–H130"]}, "outcome": "One saddle was found on the path.", "values": [{"quantity": "barrier, from the bound molecule to the highest saddle", "eV": {"r²SCAN+rVV10": 0.35, "HSE06-D3(BJ)": 0.35, "optB88-vdW": 0.36, "rev-vdW-DF2": 0.32, "ωB97M-V": 0.4}, "agreement": "The slab's 5 methods with dispersion span 0.08 eV, or 23% of r²SCAN+rVV10's value."}, {"quantity": "energy of the highest saddle, from the reactants apart", "eV": {"r²SCAN+rVV10": 0.27, "HSE06-D3(BJ)": 0.24, "optB88-vdW": 0.23, "rev-vdW-DF2": 0.23, "ωB97M-V": 0.3}, "agreement": "The slab's 5 methods with dispersion agree on the sign, and span 0.07 eV, or 26% of r²SCAN+rVV10's value."}, {"quantity": "reaction energy with all the products on the surface, from the reactants apart", "eV": {"r²SCAN+rVV10": -0.37, "HSE06-D3(BJ)": -0.46, "optB88-vdW": -0.27, "rev-vdW-DF2": -0.34, "ωB97M-V": -0.41}, "agreement": "The slab's 5 methods with dispersion agree on the sign, and span 0.19 eV, or 51% of r²SCAN+rVV10's value."}, {"quantity": "reaction energy with the by-product in the gas, from the reactants apart", "eV": {"r²SCAN+rVV10": 0.2, "HSE06-D3(BJ)": 0.16, "optB88-vdW": 0.42, "rev-vdW-DF2": 0.15, "ωB97M-V": 0.17}, "agreement": "The slab's 5 methods with dispersion agree on the sign, and span 0.27 eV, or 135% of r²SCAN+rVV10's value."}, {"quantity": "desorption energy of the by-product, which includes the surface's relaxation afterwards, with no barrier searched for", "eV": {"r²SCAN+rVV10": 0.57, "HSE06-D3(BJ)": 0.62, "optB88-vdW": 0.69, "rev-vdW-DF2": 0.49, "ωB97M-V": 0.59}, "agreement": "The slab's 5 methods with dispersion agree on the sign, and span 0.20 eV, or 35% of r²SCAN+rVV10's value."}], "states": [{"state": "the path's start", "is": "a minimum", "energy_eV": -0.08, "lengths_Å": {"Ru110–H130": 3.74, "Ru110–O106": 2.37, "Ru110–H129": 4.48, "H129–H130": 0.74}, "bonded_neighbours_Å": {"O106": "H107 0.96, Si71 1.65, Ru110 2.37", "Ru110": "C125 1.87, C127 1.88, C116 2.11, C115 2.18, C114 2.21, C113 2.23, O106 2.37", "H129": "H130 0.74", "H130": "H129 0.74"}, "bader_charges_e": {"O106": -1.42, "Ru110": 0.82, "H129": 0.01, "H130": -0.01, "sum over the atoms from the gas": 0.0}, "gap_eV": {"r²SCAN+rVV10": 3.1, "HSE06-D3(BJ)": 3.95}, "dipole_e_Å": -0.53}, {"state": "the saddle", "is": "a saddle", "energy_eV": 0.27, "lengths_Å": {"Ru110–H130": 2.75, "Ru110–O106": 3.09, "Ru110–H129": 2.65, "H129–H130": 0.75}, "angles_deg": {"O106–Ru110–H130": 47, "H129–H130–Ru110": 75}, "imaginary_wavenumber_per_cm": 70, "bonded_neighbours_Å": {"O106": "H107 0.96, Si71 1.63", "Ru110": "C125 1.87, C127 1.87, C116 2.11, C115 2.17, C114 2.22, C113 2.28", "H129": "H130 0.75", "H130": "H129 0.75"}, "bader_charges_e": {"O106": -1.45, "Ru110": 0.77, "H129": -0.03, "H130": 0.03}, "gap_eV": {"r²SCAN+rVV10": 2.73, "HSE06-D3(BJ)": 3.59}, "dipole_e_Å": -0.15}, {"state": "the path's end", "is": "a minimum", "energy_eV": -0.37, "lengths_Å": {"Ru110–H130": 1.78, "Ru110–O106": 3.69, "Ru110–H129": 1.78, "H129–H130": 0.86}, "bonded_neighbours_Å": {"O106": "H107 0.97, Si71 1.61", "Ru110": "H129 1.78, H130 1.78, C125 1.90, C127 1.90, C116 2.16, C115 2.18, C114 2.20, C113 2.23", "H129": "H130 0.86, Ru110 1.78", "H130": "H129 0.86, Ru110 1.78"}, "bader_charges_e": {"O106": -1.45, "Ru110": 0.74, "H129": -0.01, "H130": -0.01}, "gap_eV": {"r²SCAN+rVV10": 4.15, "HSE06-D3(BJ)": 5.03}, "dipole_e_Å": 0.07}, {"state": "the surface after the step", "is": "a minimum", "bonded_neighbours_Å": {"O106": "H107 0.96, Si71 1.62"}, "bader_charges_e": {"O106": -1.43}, "gap_eV": {"r²SCAN+rVV10": 6.29, "HSE06-D3(BJ)": 7.32}, "band_edges_from_the_vacuum_eV": {"r²SCAN+rVV10": {"highest_filled": -7.73, "lowest_empty": -1.45}, "HSE06-D3(BJ)": {"highest_filled": -8.57, "lowest_empty": -1.25}}, "dipole_e_Å": -0.15}, {"state": "the leaving gas", "is": "a molecule of RuC₈H₁₀O₂", "lengths_Å": {"Ru110–H130": 1.78, "Ru110–H129": 1.77, "H129–H130": 0.86}, "bonded_neighbours_Å": {"Ru110": "H129 1.77, H130 1.78, C127 1.89, C125 1.90, C116 2.16, C115 2.18, C114 2.20, C113 2.24", "H129": "H130 0.86, Ru110 1.77", "H130": "H129 0.86, Ru110 1.78"}, "bader_charges_e": {"Ru110": 0.76, "H129": -0.03, "H130": -0.01}, "homo_lumo_gap_eV": {"r²SCAN+rVV10": 4.23, "HSE06-D3(BJ)": 5.07}}], "vibrations_at_its_top": {"method": "r²SCAN+rVV10, harmonic, with imaginary wavenumbers written as negative", "moving_atoms": "C8H11O3Ru", "zero_point_energy_less_the_reactants_eV": 0.04, "wavenumbers_per_cm": [4304, 3814, 3185, 3166, 3157, 3125, 3066, 3048, 2998, 2983, 2027, 1965, 1500, 1479, 1467, 1442, 1413, 1352, 1334, 1270, 1261, 1203, 1157, 1122, 1085, 1039, 1035, 1014, 987, 921, 887, 860, 854, 849, 829, 811, 734, 629, 599, 575, 565, 548, 519, 505, 480, 456, 431, 382, 343, 313, 300, 262, 248, 242, 218, 166, 156, 118, 109, 102, 87, 79, 72, 42, 38, 32, 23, 18, -130]}, "positions_Å": {"the saddle": "Si71 10.29 0.70 14.50; O106 11.23 0.80 15.83; H107 10.90 1.32 16.56; Ru110 10.71 -0.89 18.37; C111 9.14 -2.84 19.99; C112 8.99 -3.40 18.57; C113 10.16 -2.99 17.69; C114 11.47 -2.97 18.23; C115 11.62 -2.47 19.54; C116 10.38 -2.00 20.13; H117 9.18 -3.65 20.73; H118 8.27 -2.23 20.25; H119 8.95 -4.49 18.59; H120 8.06 -3.07 18.11; H121 10.07 -3.22 16.63; H122 12.33 -3.17 17.61; H123 12.59 -2.37 20.02; H124 10.47 -1.45 21.06; C125 8.98 -0.29 17.98; O126 7.84 -0.10 17.94; C127 11.26 0.63 19.33; O128 11.57 1.54 19.96; H129 13.19 -0.81 17.42; H130 12.92 -0.51 16.79", "the surface after the step": "Si71 10.32 0.69 14.50; O106 11.14 0.86 15.88; H107 11.99 0.42 15.97"}}, {"sort": "transfer of its hydrogen to the fragment's chd", "equation": "Ru(chd)(CO)₂* + H₂ → RuH(CO)₂(chd·H)*, and then RuC₈H₁₀O₂ leaves to the gas", "reacting_bonds": {"where_the_path's_search_began": "with its hydrogen going to a CH bonded to two C and one Ru", "bonds_to_form": ["H130–C113", "Ru110–H129"], "bonds_to_break": ["H129–H130"], "bonds_free_to_break_or_stay": ["Ru110–C113"]}, "outcome": "Two saddles were found on the path. The by-product was then taken away and the rest relaxed by DFT, with no saddle for its leaving searched for.", "doubts": ["Some of these results are doubtful; see the notes after them."], "values": [{"quantity": "barrier, from the bound molecule to the highest saddle", "eV": {"r²SCAN+rVV10": 0.39, "HSE06-D3(BJ)": 0.35, "optB88-vdW": 0.52, "rev-vdW-DF2": 0.37, "ωB97M-V": 0.42}, "agreement": "The slab's 5 methods with dispersion span 0.17 eV, or 44% of r²SCAN+rVV10's value."}, {"quantity": "energy of the highest saddle, from the reactants apart", "eV": {"r²SCAN+rVV10": 0.31, "HSE06-D3(BJ)": 0.24, "optB88-vdW": 0.4, "rev-vdW-DF2": 0.28, "ωB97M-V": 0.33}, "agreement": "The slab's 5 methods with dispersion agree on the sign, and span 0.16 eV, or 52% of r²SCAN+rVV10's value."}, {"quantity": "largest rise to a saddle on the path itself, between the two states that give it in r²SCAN+rVV10", "definition": "The energy of saddle 2 less that of intermediate 1. It's the path's largest rise from a minimum to a later saddle.", "eV": {"r²SCAN+rVV10": 0.67, "HSE06-D3(BJ)": 0.68, "optB88-vdW": 0.67, "rev-vdW-DF2": 0.62, "ωB97M-V": 0.74}, "agreement": "The slab's 5 methods with dispersion span 0.12 eV, or 18% of r²SCAN+rVV10's value."}, {"quantity": "reaction energy with all the products on the surface, from the reactants apart", "eV": {"r²SCAN+rVV10": -0.6, "HSE06-D3(BJ)": -0.69, "optB88-vdW": -0.45, "rev-vdW-DF2": -0.5, "ωB97M-V": -0.65}, "agreement": "The slab's 5 methods with dispersion agree on the sign, and span 0.24 eV, or 40% of r²SCAN+rVV10's value."}, {"quantity": "reaction energy with the by-product in the gas, from the reactants apart", "eV": {"r²SCAN+rVV10": 0.08, "HSE06-D3(BJ)": 0.04, "optB88-vdW": 0.37, "rev-vdW-DF2": 0.11, "ωB97M-V": 0.07}, "agreement": "The slab's 5 methods with dispersion agree on the sign, and span 0.33 eV, about a value near zero."}, {"quantity": "desorption energy of the by-product, which includes the surface's relaxation afterwards, with no barrier searched for", "eV": {"r²SCAN+rVV10": 0.68, "HSE06-D3(BJ)": 0.73, "optB88-vdW": 0.82, "rev-vdW-DF2": 0.6, "ωB97M-V": 0.72}, "agreement": "The slab's 5 methods with dispersion agree on the sign, and span 0.22 eV, or 32% of r²SCAN+rVV10's value."}], "notes": ["Where two minima follow each other on the path, the saddle between them wasn't located. They can differ in conformation or in bonding."], "states": [{"state": "saddle 2", "is": "a saddle", "energy_eV": 0.31, "lengths_Å": {"H130–C113": 1.89, "Ru110–H129": 1.63, "H129–H130": 1.6, "Ru110–C113": 2.24}, "angles_deg": {"H129–H130–C113": 107, "Ru110–C113–H130": 45, "H130–H129–Ru110": 60, "C113–Ru110–H129": 91}, "imaginary_wavenumber_per_cm": 574, "bonded_neighbours_Å": {"Ru110": "H130 1.60, H129 1.63, C125 1.88, C127 1.90, C114 2.18, C115 2.20, C113 2.24, C116 2.29", "C113": "H121 1.08, C114 1.44, C112 1.51, Ru110 2.24", "H129": "Ru110 1.63", "H130": "Ru110 1.60"}, "bader_charges_e": {"Ru110": 0.72, "C113": -0.11, "H129": -0.11, "H130": 0.01, "sum over the atoms from the gas": -0.11}, "gap_eV": {"r²SCAN+rVV10": 3.98, "HSE06-D3(BJ)": 4.75}, "dipole_e_Å": 0.1, "other_bonds_since_the_reactants": "O106–Ru110 parted"}, {"state": "the path's end", "is": "a minimum", "energy_eV": -0.6, "lengths_Å": {"H130–C113": 1.17, "Ru110–H129": 1.62, "H129–H130": 2.34, "Ru110–C113": 2.44}, "bonded_neighbours_Å": {"Ru110": "H129 1.62, H130 1.96, C127 1.81, C125 1.89, C114 2.15, C115 2.22, C116 2.33, C113 2.44", "C113": "H121 1.09, H130 1.17, C114 1.50, C112 1.53, Ru110 2.44", "H129": "Ru110 1.62", "H130": "C113 1.17, Ru110 1.96"}, "bader_charges_e": {"Ru110": 0.78, "C113": 0.0, "H129": -0.19, "H130": -0.07, "sum over the atoms from the gas": -0.26}, "gap_eV": {"r²SCAN+rVV10": 3.62, "HSE06-D3(BJ)": 4.46}, "dipole_e_Å": -0.25, "other_bonds_since_the_reactants": "Ru110–H130 formed, and O106–Ru110 parted"}, {"state": "the product without its by-product", "gap_eV": {"r²SCAN+rVV10": 6.37, "HSE06-D3(BJ)": 7.38}, "dipole_e_Å": -0.04}], "notes_on_the_results": {"doubts": ["Its by-product was taken away and the rest relaxed. A short scan of any bond that held it met nothing harder than the reaction itself, but no saddle was searched for, so the rate is an upper limit."]}}, {"sort": "displacement of the fragment's CO", "equation": "Ru(chd)(CO)₂* + H₂ → Ru(chd)(CO)(H₂)* + CO", "outcome": "All the structures that it had calculated, on any proposed path, were then linked to their near neighbours. The top that is given is the highest structure on the lowest such chain from the whole molecule to a product of this sort, perhaps at another site. That product lies at about +1.2 eV in r²SCAN+rVV10, but the products that are given are the first search's. Any doubts or notes on a saddle or a path are the first search's.", "doubts": ["Its top is the highest structure on the lowest way through all that DFT's search calculated, and may be no true saddle.", "Where a top has no imaginary vibration, its softest one is taken as the reaction's.", "Some of these results are doubtful; see the notes after them."], "values": [{"quantity": "barrier, from the bound molecule to the approximate top", "eV": {"r²SCAN+rVV10": 1.41, "HSE06-D3(BJ)": 1.35, "optB88-vdW": 1.44, "rev-vdW-DF2": 1.42, "ωB97M-V": 1.31}, "agreement": "The slab's 5 methods with dispersion span 0.13 eV, or 9% of r²SCAN+rVV10's value."}, {"quantity": "energy of the approximate top, from the reactants apart", "eV": {"r²SCAN+rVV10": 1.33, "HSE06-D3(BJ)": 1.25, "optB88-vdW": 1.31, "rev-vdW-DF2": 1.33, "ωB97M-V": 1.22}, "agreement": "The slab's 5 methods with dispersion agree on the sign, and span 0.11 eV, or 8% of r²SCAN+rVV10's value."}, {"quantity": "reaction energy with all the products on the surface, from the reactants apart", "eV": {"r²SCAN+rVV10": 1.26, "HSE06-D3(BJ)": 1.14, "optB88-vdW": 1.29, "rev-vdW-DF2": 1.33, "ωB97M-V": 0.92}, "agreement": "The slab's 5 methods with dispersion agree on the sign, and span 0.41 eV, or 33% of r²SCAN+rVV10's value."}, {"quantity": "reaction energy with the by-product in the gas, from the reactants apart", "eV": {"r²SCAN+rVV10": 1.46, "HSE06-D3(BJ)": 1.3, "optB88-vdW": 1.5, "rev-vdW-DF2": 1.48, "ωB97M-V": 1.01}, "agreement": "The slab's 5 methods with dispersion agree on the sign, and span 0.49 eV, or 34% of r²SCAN+rVV10's value."}, {"quantity": "desorption energy of the by-product, which includes the surface's relaxation afterwards, with no barrier searched for", "eV": {"r²SCAN+rVV10": 0.2, "HSE06-D3(BJ)": 0.16, "optB88-vdW": 0.21, "rev-vdW-DF2": 0.15, "ωB97M-V": 0.1}, "agreement": "The slab's 5 methods with dispersion agree on the sign, and span 0.11 eV, or 55% of r²SCAN+rVV10's value."}], "states": [{"state": "the approximate top", "lengths_Å": {"Ru110–H130": 1.73, "Ru110–C125": 2.72, "Ru110–H129": 1.78, "H129–H130": 0.87}, "bonded_neighbours_Å": {"Ru110": "H130 1.73, H129 1.78, C127 1.85, C115 2.10, C116 2.18, C114 2.20, C113 2.32", "C125": "O126 1.14", "H129": "H130 0.87, Ru110 1.78", "H130": "H129 0.87, Ru110 1.73"}, "bader_charges_e": {"Ru110": 0.73, "C125": 1.07, "H129": -0.07, "H130": 0.02}, "gap_eV": {"r²SCAN+rVV10": 2.95, "HSE06-D3(BJ)": 3.82}, "dipole_e_Å": -0.19}, {"state": "the path's end", "is": "a minimum", "energy_eV": 1.26, "lengths_Å": {"Ru110–H130": 1.76, "Ru110–C127": 3.33, "Ru110–H129": 1.72, "H129–H130": 0.88}, "bonded_neighbours_Å": {"Ru110": "H129 1.72, H130 1.76, C125 1.86, C116 2.11, C113 2.16, C115 2.18, C114 2.18", "C127": "O128 1.13", "H129": "H130 0.88, Ru110 1.72", "H130": "H129 0.88, Ru110 1.76"}, "bader_charges_e": {"Ru110": 0.71, "C127": 1.16, "H129": 0.0, "H130": -0.07}, "gap_eV": {"r²SCAN+rVV10": 3.02, "HSE06-D3(BJ)": 4.02}, "dipole_e_Å": -0.23}, {"state": "the surface after the step", "is": "a minimum", "lengths_Å": {"Ru110–H130": 1.76, "Ru110–H129": 1.73, "H129–H130": 0.87}, "bonded_neighbours_Å": {"Ru110": "H129 1.73, H130 1.76, C125 1.86, C116 2.11, C113 2.15, C115 2.18, C114 2.19, O106 2.37", "H129": "H130 0.87, Ru110 1.73", "H130": "H129 0.87, Ru110 1.76"}, "bader_charges_e": {"Ru110": 0.71, "H129": 0.0, "H130": -0.08}, "gap_eV": {"r²SCAN+rVV10": 3.17, "HSE06-D3(BJ)": 4.06}, "band_edges_from_the_vacuum_eV": {"r²SCAN+rVV10": {"highest_filled": -5.08, "lowest_empty": -1.91}, "HSE06-D3(BJ)": {"highest_filled": -5.65, "lowest_empty": -1.6}}, "dipole_e_Å": -0.33}], "notes_on_the_results": {"doubts": ["Its top has no imaginary vibration among the atoms that were moved, so it's very flat, or needs more of the face to move."]}}], "rates": {"about": "Rates are by transition-state theory, from each named method's energies on r²SCAN+rVV10's structures, with a value for each temperature. The spread is the range of the methods' logarithms. rev-vdW-DF2 and optB88-vdW are close kin, so their agreement shows little. Gases are ideal, with their translation, rigid rotation, symmetry number and spin. Calculated vibrations are r²SCAN+rVV10's harmonic ones, of the whole molecule and of the surface's light atoms that it engages. A small imaginary one counts as real, and any under 50 cm⁻¹ is raised to that. Estimated vibrations come from a rule of ours, which turns a gas's rigid motions into soft vibrations and is fitted to calculated ones, so their prefactors are only typical ones. On 919 calculated states, most of them outside that fit, it misses the free energy's thermal part by 12% on average (about 13-fold in a rate at 280 °C), and by far more with bulky ligands, so it's shifted to match a like calculated state where there is one. Every site is taken to cover 0.2 nm², to match the calculated one, to ignore its neighbours and to trap each molecule that strikes it while it's empty. Desorption follows from that by detailed balance. “At once” marks a constant over kT/h, about 10¹³ s⁻¹, where this theory fails and no spread is given. A reaction's rate is how fast an unreacted site is converted for good, if that were its only reaction. A product can fall back until its by-product leaves, or until a further step uses it up, which is assumed to take a second. Only the time that a site spends unreacted is counted, so a rate can exceed that step's. The rate includes the wait for a molecule, so it can't exceed the collisions, and methods that all reach that limit may still differ on the barrier. Tunnelling, other conformers and a weakly bound molecule's free gliding are left out, so the spread isn't the whole error. These are single steps on an ideal face, and not rates of growth.", "celsius": [150, 250, 350, 450], "gas_pressure_Pa": 10, "log10_collisions_with_a_site_per_second": [5.3, 5.2, 5.2, 5.1], "the_whole_molecule": {"vibrations": "calculated", "entropy_of_adsorption_J_per_mol_K_at_250_C_and_1_bar": -61, "desorption": {"log10_prefactor_per_second_at_250_C": 12.2, "arrhenius_activation_energy_eV_at_250_C": {"optB88-vdW": 0.03, "HSE06-D3(BJ)": 0.01, "ωB97M-V": 0.01}, "log10_rate_constant_per_second": {"r²SCAN+rVV10": [12.3, 12.3, 12.3, 12.2], "rev-vdW-DF2": [12.2, 12.2, 12.2, 12.2], "optB88-vdW": [11.8, 11.9, 11.9, 11.9], "HSE06-D3(BJ)": [12.0, 12.1, 12.1, 12.1], "ωB97M-V": [12.1, 12.2, 12.1, 12.1], "spread": [0.5, 0.4, 0.4, 0.3]}}, "log10_share_of_sites_taken_if_it_did_not_react": {"r²SCAN+rVV10": [-7.1, -7.1, -7.1, -7.1], "rev-vdW-DF2": [-6.9, -7.0, -7.0, -7.0], "optB88-vdW": [-6.5, -6.7, -6.7, -6.8], "HSE06-D3(BJ)": [-6.8, -6.9, -6.9, -6.9], "ωB97M-V": [-6.9, -6.9, -7.0, -7.0], "spread": [0.6, 0.4, 0.4, 0.3]}}, "reactions": [{"equation": "Ru(chd)(CO)₂* + H₂ → Ru(chd)(CO)₂(H₂), which leaves the face", "vibrations": "calculated", "over_its_transition_state_from_the_bound_molecule": {"log10_prefactor_per_second_at_250_C": 12.0, "arrhenius_activation_energy_eV_at_250_C": {"r²SCAN+rVV10": 0.35, "rev-vdW-DF2": 0.32, "optB88-vdW": 0.36, "HSE06-D3(BJ)": 0.34, "ωB97M-V": 0.4}, "log10_rate_constant_per_second": {"r²SCAN+rVV10": [7.9, 8.7, 9.2, 9.6], "rev-vdW-DF2": [8.2, 8.9, 9.4, 9.8], "optB88-vdW": [7.8, 8.6, 9.1, 9.5], "HSE06-D3(BJ)": [7.9, 8.7, 9.2, 9.6], "ωB97M-V": [7.3, 8.2, 8.8, 9.3], "spread": [0.9, 0.7, 0.6, 0.5]}}, "log10_reverse_rate_constant_per_second": {"r²SCAN+rVV10": [7.5, 8.9, 9.9, 10.6], "rev-vdW-DF2": [8.2, 9.5, 10.4, 11.0], "optB88-vdW": [9.1, 10.2, 11.0, 11.5], "HSE06-D3(BJ)": [6.7, 8.2, 9.3, 10.1], "ωB97M-V": [6.5, 8.1, 9.2, 10.0], "spread": [2.6, 2.1, 1.8, 1.5]}, "desorption_of_its_by_product": {"log10_rate_constant_per_second": {"r²SCAN+rVV10": [12.4, "at once", "at once", "at once"], "rev-vdW-DF2": ["at once", "at once", "at once", "at once"], "optB88-vdW": [10.9, 12.2, 13.1, "at once"], "HSE06-D3(BJ)": [11.7, 12.9, "at once", "at once"], "ωB97M-V": [12.1, "at once", "at once", "at once"]}}, "log10_chance_that_a_colliding_molecule_reacts_before_it_leaves": {"r²SCAN+rVV10": [-4.4, -3.6, -3.1, -2.6], "rev-vdW-DF2": [-4.0, -3.3, -2.8, -2.4], "optB88-vdW": [-4.0, -3.3, -2.8, -2.4], "HSE06-D3(BJ)": [-4.1, -3.4, -2.8, -2.4], "ωB97M-V": [-4.8, -3.9, -3.3, -2.9], "spread": [0.8, 0.6, 0.5, 0.5]}, "log10_rate_per_site_per_second_if_it_were_the_only_reaction": {"r²SCAN+rVV10": [0.8, 1.6, 2.1, 2.5], "rev-vdW-DF2": [1.2, 1.9, 2.4, 2.7], "optB88-vdW": [1.2, 1.9, 2.4, 2.7], "HSE06-D3(BJ)": [1.2, 1.8, 2.3, 2.7], "ωB97M-V": [0.4, 1.3, 1.8, 2.3], "spread": [0.8, 0.6, 0.6, 0.4]}}, {"equation": "Ru(chd)(CO)₂* + H₂ → RuH(CO)₂(chd·H)*, and then RuC₈H₁₀O₂ leaves to the gas", "vibrations": "calculated", "over_its_transition_state_from_the_bound_molecule": {"log10_prefactor_per_second_at_250_C": 9.8, "log10_rate_constant_per_second": {"r²SCAN+rVV10": [5.7, 6.5, 7.0, 7.4], "rev-vdW-DF2": [5.9, 6.7, 7.2, 7.5], "optB88-vdW": [4.0, 5.1, 5.9, 6.4], "HSE06-D3(BJ)": [6.2, 6.9, 7.3, 7.7], "ωB97M-V": [5.2, 6.1, 6.7, 7.1], "spread": [2.2, 1.8, 1.4, 1.3]}}, "log10_rate_per_site_per_second_if_it_were_the_only_reaction": {"r²SCAN+rVV10": [-1.4, -0.6, -0.1, 0.3], "rev-vdW-DF2": [-1.0, -0.3, 0.1, 0.5], "optB88-vdW": [-2.5, -1.5, -0.9, -0.4], "HSE06-D3(BJ)": [-0.6, 0.0, 0.4, 0.7], "ωB97M-V": [-1.6, -0.8, -0.3, 0.1], "spread": [1.9, 1.5, 1.3, 1.1]}}, {"equation": "Ru(chd)(CO)₂* + H₂ → Ru(chd)(CO)(H₂)* + CO", "note": "An approximate top stands in for its transition state, so its rate is rough.", "vibrations": "calculated and estimated", "over_its_transition_state_from_the_bound_molecule": {"log10_prefactor_per_second_at_250_C": 9.8, "log10_rate_constant_per_second": {"r²SCAN+rVV10": [-6.9, -3.7, -1.5, 0.0], "rev-vdW-DF2": [-7.0, -3.8, -1.6, -0.1], "optB88-vdW": [-7.2, -3.9, -1.7, -0.2], "HSE06-D3(BJ)": [-6.2, -3.2, -1.1, 0.4], "ωB97M-V": [-5.8, -2.8, -0.8, 0.7], "spread": [1.4, 1.1, 0.9, 0.9]}}, "log10_rate_per_site_per_second_if_it_were_the_only_reaction": {"r²SCAN+rVV10": [-13.9, -10.8, -8.8, -7.3], "rev-vdW-DF2": [-14.7, -11.5, -9.3, -7.8], "optB88-vdW": [-14.2, -11.1, -9.0, -7.5], "HSE06-D3(BJ)": [-13.0, -10.0, -8.0, -6.5], "ωB97M-V": [-12.6, -9.7, -7.7, -6.3], "spread": [2.1, 1.8, 1.6, 1.5]}}]}, "notes_on_the_results": {"doubts": ["The fragment is taken as given. By r²SCAN+rVV10 at 250 °C and 10 Pa it forms at 10^-10.9 s⁻¹ for each site."]}, "run_times": ["r²SCAN+rVV10 relaxation, with the learned potential PET-MAD choosing the steps, 18 runs (109 to 130 atoms): 52 to 395 s each on 16 vCPUs (AMD EPYC, Intel Xeon).", "r²SCAN+rVV10 single point, with a search for lower electronic states, 38 runs (109 to 130 atoms): 59 to 348 s each on 16 vCPUs (AMD EPYC, Intel Xeon).", "r²SCAN+rVV10 relaxation of a molecule in the DFT code, with the learned potential PET-MAD choosing the steps, 5 runs (2 to 21 atoms): 13 to 276 s each on 8 vCPUs (AMD EPYC, Intel Xeon).", "r²SCAN+rVV10 single point of a molecule in the DFT code, with a search for lower electronic states, 5 runs (2 to 21 atoms): 16 to 227 s each on 8 vCPUs (AMD EPYC, Intel Xeon).", "search for the step's paths with the learned potential PET-MAD and D3(BJ), 2 runs (130 atoms): 4,486 to 4,521 s each on 16 vCPUs (Intel Xeon).", "first guesses at the step's saddles with the learned potential PET-MAD and D3(BJ), 3 runs (130 atoms): 298 to 622 s each on 16 vCPUs (AMD EPYC, Intel Xeon).", "searches for saddles and their ends with a learned potential, and not DFT, 9 runs (130 atoms): 8 to 318 s each on one shared H100.", "turning groups about their bonds, with no energies, 3 runs: 2 to 4 s each on 4 vCPUs (AMD EPYC, Intel Xeon).", "checks of the proposed structures with the learned potential PET-MAD and D3(BJ), 3 runs (130 atoms): 323 to 506 s each on 8 vCPUs (AMD EPYC, Intel Xeon).", "search for the step's paths with the learned potential PET-MAD and D3(BJ) (130 atoms): 2,216 s on 32 vCPUs (AMD EPYC).", "r²SCAN+rVV10 search for saddles and their ends in the DFT code, with the learned potential PET-MAD choosing the steps, 3 runs (130 atoms): 1,513 to 3,568 s each on 32 vCPUs (Intel Xeon).", "r²SCAN+rVV10 search for saddles and their ends in the DFT code, with the learned potential PET-MAD choosing the steps, 2 runs (130 atoms): 432 to 486 s each on one H100.", "r²SCAN+rVV10 search for saddles and their ends in the DFT code, with the learned potential PET-MAD choosing the steps, 4 runs (130 atoms): 1,196 to 1,805 s each on 16 vCPUs (AMD EPYC, Intel Xeon).", "anneals by molecular dynamics, and relaxations with a learned potential, and not DFT, 5 runs (109 to 130 atoms): 28 to 52 s each on one shared H100.", "rev-vdW-DF2 single point of a molecule in the DFT code, with a search for lower electronic states, 5 runs (2 to 21 atoms): 9 to 157 s each on 8 vCPUs (AMD EPYC, Intel Xeon).", "optB88-vdW single point of a molecule in the DFT code, with a search for lower electronic states, 5 runs (2 to 21 atoms): 9 to 163 s each on 8 vCPUs (AMD EPYC, Intel Xeon).", "HSE06-D3(BJ) single point of a molecule in the DFT code, with a search for lower electronic states, 3 runs (2 atoms): 8 to 14 s each on 8 vCPUs (AMD EPYC, Intel Xeon).", "ωB97M-V single point of a molecule in the DFT code, with a search for lower electronic states, 3 runs (2 atoms): 21 to 44 s each on 8 vCPUs (AMD EPYC, Intel Xeon).", "rev-vdW-DF2 single point, with a search for lower electronic states, 3 runs (109 to 130 atoms): 39 to 52 s each on 16 vCPUs (AMD EPYC).", "optB88-vdW single point, with a search for lower electronic states, 3 runs (109 to 130 atoms): 44 to 193 s each on 16 vCPUs (AMD EPYC, Intel Xeon).", "HSE06-D3(BJ) single point, with a search for lower electronic states, 3 runs (109 to 130 atoms): 184 to 481 s each on 16 vCPUs (AMD EPYC, Intel Xeon).", "ωB97M-V single point, with a search for lower electronic states, 3 runs (109 to 130 atoms): 621 to 2,916 s each on 16 vCPUs (AMD EPYC, Intel Xeon).", "rev-vdW-DF2 single points on 4 structures in the DFT code, with a search for lower electronic states, 4 runs (130 atoms): 173 to 389 s each on 16 vCPUs (AMD EPYC).", "optB88-vdW single points on 4 structures in the DFT code, with a search for lower electronic states, 4 runs (130 atoms): 198 to 555 s each on 16 vCPUs (AMD EPYC, Intel Xeon).", "HSE06-D3(BJ) single points on 4 structures in the DFT code, with a search for lower electronic states, 4 runs (130 atoms): 1,157 to 2,227 s each on 16 vCPUs (AMD EPYC, Intel Xeon).", "ωB97M-V single points on 4 structures in the DFT code, with a search for lower electronic states, 4 runs (130 atoms): 2,227 to 6,095 s each on 16 vCPUs (AMD EPYC, Intel Xeon).", "rev-vdW-DF2 single points on 5 structures in the DFT code, with a search for lower electronic states (130 atoms): 476 s on 16 vCPUs (Intel Xeon).", "optB88-vdW single points on 5 structures in the DFT code, with a search for lower electronic states (130 atoms): 494 s on 16 vCPUs (Intel Xeon).", "HSE06-D3(BJ) single points on 5 structures in the DFT code, with a search for lower electronic states (130 atoms): 948 s on 16 vCPUs (AMD EPYC).", "ωB97M-V single points on 5 structures in the DFT code, with a search for lower electronic states (130 atoms): 3,819 s on 16 vCPUs (AMD EPYC).", "HSE06-D3(BJ) single point of a molecule in the DFT code, with a search for lower electronic states, 2 runs (21 atoms): 91 to 104 s each on 16 vCPUs (Intel Xeon).", "ωB97M-V single point of a molecule in the DFT code, with a search for lower electronic states, 2 runs (21 atoms): 160 to 215 s each on 16 vCPUs (AMD EPYC).", "r²SCAN+rVV10 force constants by finite differences in the DFT code, 17 runs (109 to 130 atoms): 108 to 2,068 s each on 16 vCPUs (AMD EPYC, Intel Xeon).", "r²SCAN+rVV10 force constants by finite differences in the DFT code, 3 runs (2 to 21 atoms): 25 to 4,295 s each on 8 vCPUs (AMD EPYC, Intel Xeon)."]}